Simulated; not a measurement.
{"formula": "YbCd6", "space_group": "I23", "property": "a calculation that gave no result", "of": "relaxed structure and ground state", "method": {"name": "optB86b-vdW", "program": "VASP 6.6.1", "in_general": "The crystal is relaxed with density functional theory in VASP, a plane-wave PAW code, using optB86b-vdW, a nonlocal van der Waals functional, with spin. DFT starts from a learned potential's guess (PET-MAD or PET-OMat) where that lies near the starting structure, and from the starting structure too where the guess goes far. A few collinear magnetic orders are tried wherever a moment survives, and the relaxation keeps the starting symmetry unless such an order lowers it. All this is at 0 K, for perfectly ordered crystals, without zero-point energy, spin–orbit coupling or a Hubbard U. VASP gives the energies, forces and stresses, and our own optimiser moves the atoms and the cell, with the stress corrected for the finite cutoff.", "caveats": ["In the real crystal, the Cd₄ tetrahedron at the centre of each cluster takes several orientations at random. Here they all have the same idealised one, with corners on the threefold axes."]}, "notes": ["Its times may leave out other runs that it had begun."], "structure": {"relaxed_in": null, "starting_structure": "one of 1971 from the Crystallography Open Database, in which we moved one misplaced Cd site", "before_relaxation": {"space_group": "I23", "cell": {"a": 15.638}, "sites": [["Yb", "24f", 0, 0.1879, 0.3014], ["Cd", "24f", 0, 0.2305, 0.0914], ["Cd", "8c", 0.43, 0.43, 0.43], ["Cd", "24f", 0.201, 0.114, 0.3434], ["Cd", "8c", 0.1645, 0.1645, 0.1645], ["Cd", "24f", 0, 0.4055, 0.3488], ["Cd", "12d", 0.4065, 0, 0], ["Cd", "8c", 0.8355, 0.8355, 0.8355], ["Cd", "24f", 0.799, 0.886, 0.6566], ["Cd", "12e", 0.1956, 0, 0.5]]}}, "notes_on_the_results": {"notes": ["It was stopped before it finished."]}, "run_times": {"this_calculation": ["The learned potential PET-MAD, first guess at the structure, which DFT may not use (84 atoms): 17 s on 4 vCPUs (AMD EPYC).", "VASP, optB86b-vdW single point, 2 runs (84 atoms, 2×2×2 k-mesh, spin-polarised, light settings): 2.2 to 4.1 h each on 32 vCPUs.", "The learned potential PET-OMat, finite-difference Hessian to precondition DFT's relaxation, 2 runs (84 atoms): 15 to 22 s each on 4 vCPUs.", "VASP, optB86b-vdW relaxation, unfinished, 2 runs (84 atoms): 5.0 h (3×3×3 k-mesh) and 10 h (2×2×2 k-mesh) on 32 vCPUs (AMD EPYC).", "Together these used 679 vCPU-hours."]}}